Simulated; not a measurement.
{"formula": "In3AlAs4", "space_group": "P-43m", "property": "vacancy", "of": {"defect": "Al vacancy", "ends_as": "As on Al's site beside a vacancy of As", "charge": 0}, "method": {"name": "r²SCAN+rVV10 supercell, relaxed in a fixed cell", "program": "dft", "known_error": "In 25 pure metals the vacancy's energy was 0.3 eV from the measured one on average and up to 1.1 eV off, and five vacancies other than O's in compounds with a gap were 0.2 to 1.1 eV too low; no alloy or metallic compound was checked, and of magnetic compounds only two oxides, whose O vacancies were 0.3 and 0.9 eV too high."}, "notes": ["It is in a supercell of 64 atoms that repeats every 11.9 Å.", "In the compound the chemical potential of Al is at most its element's, and wherever it is lower, the vacancy costs less by as much.", "This functional tends to spread electrons that may really be localised, with a distortion and a deep level, and no starting structure was made to localise a single one.", "Only the neutral defect was calculated, though in a crystal with a gap a charged one may cost less."], "caution": "Some of these results are doubtful; see the notes after them.", "values": {"formation_energy_with_its_atom_put_in_its_element_eV": 3.88, "the_same_with_no_atom_moved_eV": 4.59, "element_as": "fcc Al (space group Fm-3m)", "change_of_net_moment_muB": null}, "structure": {"cell": {"a": 5.972}, "sites": [["In", "3c", 0, 0.5, 0.5], ["Al", "1a", 0, 0, 0], ["As", "4e", 0.2391, 0.2391, 0.2391]], "relaxed_in": "r²SCAN+rVV10", "starting_structure": "an ordered model of a disordered alloy, made by putting other elements into a structure from the Materials Project or the Crystallography Open Database and relaxing it with the learned potential PET-OMat"}, "ground_state": {"method": "r²SCAN+rVV10", "program": "dft", "energy_above_hull_meV_per_atom": 8, "magnetic_order": "none"}, "notes_on_the_results": {"notes": ["The energy with no atom moved is rough, since it adds the gain by relaxing as found on the relaxation's coarser k-points.", "Relaxing moves the nearest atoms: 4 As by up to 2.39 Å inwards. One As atom moves into the empty site and leaves its own, so the defect is an antisite beside a vacancy of As. The distances that shorten by 0.4 Å or more, to under 3.6 Å, are 3 As–As from 4.04 to 2.50 Å and 2 In–In from 4.22 to 3.23 Å.", "It has no moment in this cell, where both spins share an odd number of electrons equally, though a lone vacancy would have at least one unpaired. The crystal's gap in r²SCAN+rVV10 is 0.75 eV, and the vacancy leaves 1.0 electrons in the conduction band or near it. Electrons or holes crowd the band of so small a cell, and an estimate of that, 0.08 eV, has been taken off the energy. Even so, the vacancy's energy can lie 0.5 eV from a lone one's.", "A learned potential (PET-OMat) gave DFT its first guess, and found no other low minimum by pushing the atoms around this vacancy. Two further starting structures for DFT had a new bond between two of the vacancy's anions, or one anion moved into the empty site. One of the second kind gave the lowest form. Such a search can miss a still lower form. Also relaxed: the same site from its first guess, 0.44 eV higher (its largest move is As's 0.24 Å).", "The remaining notes are on the crystal's structure and ground state.", "At its size, the gap in r²SCAN+rVV10 is typically 20 to 40% too narrow, by our tests, and can be under half the real one."]}, "run_times": {"this_property": ["The learned potential PET-OMat, relaxations of a supercell with a vacancy (63 atoms, 1 defect position): 26 s on 16 vCPUs (AMD EPYC).", "r²SCAN+rVV10 relaxation in a fixed cell, 4 runs (2×2×2 k-mesh): from 34 s (63 atoms, 4 steps) to 6.7 min (63 atoms, 11 steps) on 16 vCPUs, summing to 11 min.", "r²SCAN+rVV10 single point, 9 runs (63 atoms): from 31 s (2×2×2 k-mesh) to 4.0 min (32 k-points) on 16 vCPUs, summing to 14 min.", "r²SCAN+rVV10 single point, 3 runs: from 9 s (8 atoms, 4×4×4 k-mesh) to 6.4 min (63 atoms, 2×2×2 k-mesh, spin-polarised) on 4 vCPUs, summing to 12 min.", "Together these used 7.4 vCPU-hours.", "Its runs, timed or not, include those on the perfect crystal, but not any shared ones behind its element's energy."]}}